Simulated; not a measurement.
{"formula": "C5H3ClCuN2O2", "space_group": "Pbcm", "property": "refractive index and optical absorption", "method": {"name": "r²SCAN+rVV10 by independent particles, moved to HSE06's gap, without excitons, local fields, phonons or spin–orbit coupling", "program": "dft", "known_error": "We have no test on magnets, and in our tests on 54 other crystals with direct gaps over 1.2 eV, it missed the refractive index measured below the gap by 3% on average."}, "notes": ["The onsets share the error of HSE06's gap. In our tests on nine magnetic oxides of copper, HSE06's gap was always wider than the measured one, by 1.4 eV on average.", "Coordinates of k are in the reciprocal axes of the conventional cell.", "The remaining notes are on the crystal's structure and ground state.", "r²SCAN binds monovalent Cu in oxides too weakly against divalent Cu and the metal, by about 0.1 eV for each Cu atom in our test against measurement. So it makes Cu₂O unstable against CuO and Cu, though the real one is stable. r²SCAN binds monovalent Cu in halides too weakly against divalent Cu and the metal, by 0.3 to 0.5 eV for each Cu atom in our tests against measurement. So it makes the real CuCl, CuBr and CuI unstable, and halides with less Cu too stable.", "Without a U, the gap in r²SCAN+rVV10 of a compound with moments on an open d shell can be several times too narrow.", "r²SCAN+rVV10 can choose the wrong magnetic order, or give one to a crystal that really has none."], "caution": "Some of these results are doubtful; see the notes after them.", "values": {"refractive_index_at_long_wavelengths": 1.82, "electronic_permittivity": 3.31, "refractive_index_at_589_nm": 1.88, "refractive_index_at_589_nm_by_polarisation": {"along a": 1.83, "along b": 1.72, "along c": 2.06}, "birefringence_at_long_wavelengths": 0.309, "birefringence_at_589_nm": 0.335, "abbe_number": 16, "onset_of_direct_absorption_at_1_per_μm_eV": 3.07, "onset_above_band_gap_eV": 0.13, "onset_of_direct_absorption_at_10_per_μm_eV": 4.06, "direct_absorption_at_589_nm_per_μm": 0, "efficiency_of_an_ideal_solar_cell_0.5_μm_thick_by_direct_absorption_percent": 3.7}, "structure": {"cell": {"a": 6.418, "b": 9.335, "c": 10.562}, "sites": [["Cu", "4a", 0, 0, 0], ["C", "4d", 0.0931, 0.029, 0.25], ["C", "4d", 0.1173, 0.4588, 0.25], ["C", "4d", 0.4676, 0.1525, 0.25], ["C", "8e", 0.3682, 0.1188, 0.1376], ["O", "8e", 0.196, 0.0669, 0.6436], ["N", "8e", 0.1802, 0.0573, 0.139], ["H", "4d", 0.381, 0.7033, 0.25], ["H", "8e", 0.4389, 0.1395, 0.0462], ["Cl", "4c", 0.8166, 0.25, 0]], "relaxed_in": "r²SCAN+rVV10", "starting_structure": "a measured one from the Crystallography Open Database"}, "ground_state": {"method": "r²SCAN+rVV10", "program": "dft", "energy_above_hull_meV_per_atom": 200, "magnetic_order": "antiferromagnetic"}, "notes_on_the_results": {"notes": ["Every transition is moved up by 2.18 eV, which makes the least direct gap 2.94 eV, as in HSE06. That is also its band gap.", "The transition across r²SCAN+rVV10's least direct gap, at the zone-boundary point k = (0.5, 0, 0.5), is forbidden or nearly so: its Kane energy 2|p|²/m is under 0.01 eV. No transition at that point up to 3.0 eV higher has a mean Kane energy of 1 eV.", "Some polarisation reaches 1 per μm at 3.06 eV, and at 3.48 eV all of them do, a spread of 0.42 eV. By axis, it is first reached at 3.48 eV along a, 3.06 eV along b and 3.07 eV along c.", "Up to 10 eV, the mean ε₂, smoothed by 0.1 eV, has 5 peaks, of which the lowest in energy and the most prominent are 0.47 at 3.2 eV, 3.5 at 4.2 eV, 3.5 at 6.6 eV and 2.7 at 9.0 eV.", "Sunlight (AM1.5G) offers 2.2 mA/cm² above the band gap of 2.94 eV, of which a film 500 nm thick on a mirror, with no reflection at its front, absorbs 1.5. With only the radiative loss of a perfect absorber with that gap, a film's efficiency would be 3.7%. That is as uncertain as the absorption near the edge.", "The shift exceeds the gap that it corrects, so the strength of the absorption near the edge is uncertain. Where that absorption is strong, the index is uncertain too, even at long wavelengths. In a magnet one shift for all transitions is crude, and those within an ion's own shell, which colour many such crystals, are missing. Local fields would lower the index and the absorption most for light polarised perpendicular to its layers. In our tests on four layered semiconductors, that index less the one within the layers was 0.2 to 0.6 too high, so a large birefringence may be half the real one, and a small one many times too small or of the wrong sign."]}, "run_times": {"this_property": ["HSE06 single point with band energies (56 atoms, 18 k-points, bands at 6 k-points, spin-polarised): 64 s on 32 vCPUs (AMD EPYC).", "r²SCAN+rVV10 single point with independent-particle optics (56 atoms, 60 k-points, 30-point k-mesh for the optics, 288 bands, k·p interpolation between the k-points, spin-polarised): 2.4 min on 16 vCPUs (AMD EPYC).", "r²SCAN+rVV10 single point with independent-particle optics (56 atoms, 60 k-points, 1 k-point for the optics, 69 empty bands, spin-polarised): 1.7 min on 16 vCPUs (AMD EPYC).", "Together these used 1.7 vCPU-hours."]}}